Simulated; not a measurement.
{"series": "added H (1 for each (1×1) cell), on bare close-packed faces of the class: metal", "what_changes": "the material, and with it the slab's cell and thickness", "about": "These values are gathered from the members' own records, and the series may have further members that aren't given here. A pair of members is compared in the methods that have both. The methods disagree on it if two put it in opposite orders, each by more than any stated margin, and it's otherwise too close to tell if one is within that margin. Signs are counted likewise. A percentage is null where the mean size is within the margin. Agreement between methods doesn't show that they're right.", "quantities": [{"quantity": "the mean energy of 1/2 H₂(g) → H(surface), in eV", "methods_and_checks": [{"for": ["bare Ag(111), at 13.9 per nm²", "bare Al(111), at 14.5 per nm²", "bare Cu(111), at 18.2 per nm²", "bare Ir(111), at 15.7 per nm²", "bare Pd(111), at 15.3 per nm²", "bare Pt(111), at 15.0 per nm²", "bare Rh(111), at 16.1 per nm²", "bare Ru(0001), at 15.9 per nm²"], "about": "r²SCAN+rVV10, on the lowest structures that a search on learned potentials and DFT's relaxations found. A mean or a change counts from the starting surface. RPBE and rev-vdW-DF2 are single points on the r²SCAN+rVV10 structures and lattice, and of those only rev-vdW-DF2 has dispersion. The cell keeps the untreated lattice, so a modified layer can be strained. Energies have no zero-point, thermal or spin–orbit terms, and none is a barrier. Against measurements, r²SCAN+rVV10 overbound atoms on metals by a mean 12% of their bonds (28% for halogens), where RPBE erred by 5%, and its shifts of levels were off by 38%. Both missed our marks."}, {"for": ["bare Co(0001), at 19.0 per nm²", "bare Ni(111), at 19.2 per nm²"], "about": "r²SCAN+rVV10, on the lowest structures that a search on learned potentials and DFT's relaxations found. A mean or a change counts from the starting surface. The cell keeps the untreated lattice, so a modified layer can be strained. Energies have no zero-point, thermal or spin–orbit terms, and none is a barrier. Against measurements, r²SCAN+rVV10 overbound atoms on metals by a mean 12% of their bonds (28% for halogens), where RPBE erred by 5%, and its shifts of levels were off by 38%. Both missed our marks."}], "members": [{"member": "bare Ag(111), at 13.9 per nm²", "note": "The added atoms lie on the surface, and break none of its back bonds.", "r²SCAN+rVV10": 0.18, "RPBE": 0.43, "rev-vdW-DF2": 0.26}, {"member": "bare Al(111), at 14.5 per nm²", "note": "Back bonds broken in the cell: 15. Added atoms that lie beneath a neighbour: 6. Atoms other than H, N, O, S and halogens that lie over 1.2 Å from the starting places that they best match: 2 Al (up to 5.0 Å; 2 lifted by over 1.5 Å, and at most 2.6).", "r²SCAN+rVV10": 0.07, "RPBE": 0.19, "rev-vdW-DF2": 0.07}, {"member": "bare Co(0001), at 19.0 per nm²", "note": "The added atoms lie on the surface, and break none of its back bonds. Its own record lists a doubt.", "r²SCAN+rVV10": -0.52, "RPBE": -0.3, "rev-vdW-DF2": -0.46}, {"member": "bare Cu(111), at 18.2 per nm²", "note": "The added atoms lie on the surface, and break none of its back bonds.", "r²SCAN+rVV10": -0.24, "RPBE": 0.06, "rev-vdW-DF2": -0.09}, {"member": "bare Ir(111), at 15.7 per nm²", "note": "The added atoms lie on the surface, and break none of its back bonds.", "r²SCAN+rVV10": -0.56, "RPBE": -0.3, "rev-vdW-DF2": -0.45}, {"member": "bare Ni(111), at 19.2 per nm²", "note": "The added atoms lie on the surface, and break none of its back bonds. Its own record lists a doubt.", "r²SCAN+rVV10": -0.56, "RPBE": -0.32, "rev-vdW-DF2": -0.51}, {"member": "bare Pd(111), at 15.3 per nm²", "note": "The added atoms lie on the surface, and break none of its back bonds. Its own record lists a doubt.", "r²SCAN+rVV10": -0.57, "RPBE": -0.3, "rev-vdW-DF2": -0.48}, {"member": "bare Pt(111), at 15.0 per nm²", "note": "The added atoms lie on the surface, and break none of its back bonds. Its own record lists a doubt.", "r²SCAN+rVV10": -0.54, "RPBE": -0.3, "rev-vdW-DF2": -0.44}, {"member": "bare Rh(111), at 16.1 per nm²", "note": "The added atoms lie on the surface, and break none of its back bonds. Its own record lists a doubt.", "r²SCAN+rVV10": -0.59, "RPBE": -0.31, "rev-vdW-DF2": -0.48}, {"member": "bare Ru(0001), at 15.9 per nm²", "note": "The added atoms lie on the surface, and break none of its back bonds. Its own record lists a doubt.", "r²SCAN+rVV10": -0.66, "RPBE": -0.4, "rev-vdW-DF2": -0.55}], "agreement": {"margin": 0.03, "RPBE against r²SCAN+rVV10": {"on_each_member's_sign": {"agree": 9, "disagree": 1}, "on_each_pair's_order": {"agree": 30, "disagree": 0, "too_close_to_tell": 15}, "mean_difference": 0.244, "mean_absolute_difference_as_percent_of_the_mean_size": 54.3, "mean_absolute_difference_in_changes_between_members_as_percent_of_their_mean_size": 16.2}, "rev-vdW-DF2 against r²SCAN+rVV10": {"on_each_member's_sign": {"agree": 10, "disagree": 0}, "on_each_pair's_order": {"agree": 32, "disagree": 0, "too_close_to_tell": 13}, "mean_difference": 0.086, "mean_absolute_difference_as_percent_of_the_mean_size": 19.2, "mean_absolute_difference_in_changes_between_members_as_percent_of_their_mean_size": 15.2}}}, {"quantity": "the change of the work function, in eV", "methods_and_checks": [{"for": ["bare Ag(111), at 13.9 per nm²", "bare Cu(111), at 18.2 per nm²", "bare Ir(111), at 15.7 per nm²", "bare Pd(111), at 15.3 per nm²", "bare Pt(111), at 15.0 per nm²", "bare Rh(111), at 16.1 per nm²", "bare Ru(0001), at 15.9 per nm²"], "about": "r²SCAN+rVV10, on the lowest structures that a search on learned potentials and DFT's relaxations found. A mean or a change counts from the starting surface. RPBE and rev-vdW-DF2 are single points on the r²SCAN+rVV10 structures and lattice, and of those only rev-vdW-DF2 has dispersion. The cell keeps the untreated lattice, so a modified layer can be strained. Energies have no zero-point, thermal or spin–orbit terms, and none is a barrier. Against measurements, r²SCAN+rVV10 overbound atoms on metals by a mean 12% of their bonds (28% for halogens), where RPBE erred by 5%, and its shifts of levels were off by 38%. Both missed our marks."}, {"for": ["bare Al(111), at 14.5 per nm²"], "about": "r²SCAN+rVV10, on the lowest structures that a search on learned potentials and DFT's relaxations found. A mean or a change counts from the starting surface. RPBE and rev-vdW-DF2 are single points on the r²SCAN+rVV10 structures and lattice, and of those only rev-vdW-DF2 has dispersion. The cell keeps the untreated lattice, so a modified layer can be strained. Energies have no zero-point, thermal or spin–orbit terms, and none is a barrier. Against measurements, r²SCAN+rVV10 overbound atoms on metals by a mean 12% of their bonds (28% for halogens), where RPBE erred by 5%, and its shifts of levels were off by 38%. Both missed our marks. A rebuilt layer's shift of levels depends on the structure that its search ended in, which all the methods share. In 76 such layers a second search moved it by a mean 22% (0.24 eV) in r²SCAN+rVV10, and by up to 2 eV, with a change of sign. It moved 78 plain overlayers' shifts by a mean 4%, and seven of those by 0.05 to 0.5 eV."}, {"for": ["bare Co(0001), at 19.0 per nm²", "bare Ni(111), at 19.2 per nm²"], "about": "r²SCAN+rVV10, on the lowest structures that a search on learned potentials and DFT's relaxations found. A mean or a change counts from the starting surface. The cell keeps the untreated lattice, so a modified layer can be strained. Energies have no zero-point, thermal or spin–orbit terms, and none is a barrier. Against measurements, r²SCAN+rVV10 overbound atoms on metals by a mean 12% of their bonds (28% for halogens), where RPBE erred by 5%, and its shifts of levels were off by 38%. Both missed our marks."}], "members": [{"member": "bare Ag(111), at 13.9 per nm²", "r²SCAN+rVV10": 0.49, "RPBE": 0.45, "rev-vdW-DF2": 0.33}, {"member": "bare Al(111), at 14.5 per nm²", "r²SCAN+rVV10": 0.19, "RPBE": 0.25, "rev-vdW-DF2": 0.25}, {"member": "bare Co(0001), at 19.0 per nm²", "note": "Its own record lists a doubt.", "r²SCAN+rVV10": -0.21, "RPBE": -0.12, "rev-vdW-DF2": -0.16}, {"member": "bare Cu(111), at 18.2 per nm²", "r²SCAN+rVV10": -0.05, "RPBE": -0.04, "rev-vdW-DF2": -0.09}, {"member": "bare Ir(111), at 15.7 per nm²", "r²SCAN+rVV10": -0.08, "RPBE": -0.06, "rev-vdW-DF2": -0.2}, {"member": "bare Ni(111), at 19.2 per nm²", "note": "Its own record lists a doubt.", "r²SCAN+rVV10": 0.15, "RPBE": -0.04, "rev-vdW-DF2": -0.11}, {"member": "bare Pd(111), at 15.3 per nm²", "note": "Its own record lists a doubt.", "r²SCAN+rVV10": 0.19, "RPBE": 0.14, "rev-vdW-DF2": 0.04}, {"member": "bare Pt(111), at 15.0 per nm²", "note": "Its own record lists a doubt.", "r²SCAN+rVV10": -0.65, "RPBE": -0.61, "rev-vdW-DF2": -0.75}, {"member": "bare Rh(111), at 16.1 per nm²", "note": "Its own record lists a doubt.", "r²SCAN+rVV10": 0.03, "RPBE": 0.01, "rev-vdW-DF2": -0.09}, {"member": "bare Ru(0001), at 15.9 per nm²", "note": "Its own record lists a doubt.", "r²SCAN+rVV10": 0.01, "RPBE": 0.04, "rev-vdW-DF2": -0.04}], "agreement": {"margin": 0.03, "RPBE against r²SCAN+rVV10": {"on_each_member's_sign": {"agree": 7, "disagree": 1, "too_close_to_tell": 2}, "on_each_pair's_order": {"agree": 38, "disagree": 2, "too_close_to_tell": 5}, "mean_difference": -0.005, "mean_absolute_difference_as_percent_of_the_mean_size": 26.8, "mean_absolute_difference_in_changes_between_members_as_percent_of_their_mean_size": 25.6}, "rev-vdW-DF2 against r²SCAN+rVV10": {"on_each_member's_sign": {"agree": 7, "disagree": 1, "too_close_to_tell": 2}, "on_each_pair's_order": {"agree": 37, "disagree": 2, "too_close_to_tell": 6}, "mean_difference": -0.089, "mean_absolute_difference_as_percent_of_the_mean_size": 54.1, "mean_absolute_difference_in_changes_between_members_as_percent_of_their_mean_size": 34.1}}}]}